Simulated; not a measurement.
{"formula": "La3GaN", "space_group": "Imma", "property": "relaxed structure and formation energy", "method": {"name": "r²SCAN+rVV10", "program": "dft"}, "notes": ["A learned potential took the relaxation's first steps, and DFT finished it. No distortion of lower symmetry was looked for, except any that an order of spins or orbitals brings, so the crystal may be unstable against one.", "The hull is built from a list of measured and predicted phases of these elements, in the same method. Most of those were relaxed by a learned potential and then loosely by DFT, which in a few left the potential's cell as it was.", "The states at the Fermi level are averaged over about 0.1 eV.", "A label such as La1 counts that element's sites, in the structure's order.", "The formation energy is relative to double hcp La, α-Ga and N₂ molecules."], "caution": "Some of these results are doubtful; see the notes after them.", "values": {"formation_energy_eV_per_atom": -0.981, "energy_above_hull_meV_per_atom": 0, "cohesive_energy_eV_per_atom": 5.08, "band_gap_eV": 0.0, "states_at_fermi_level_per_eV_per_atom": 0.47, "unenhanced_sommerfeld_coefficient_mJ_per_K2_per_mol_of_atoms": 1.12, "density_g_per_cm3": 6.48, "volume_Å3_per_atom": 25.65, "magnetic_order": "none", "dimensions_of_bonding": 3, "is_polar": false, "nearest_neighbours_Å": {"La–N": 2.53, "La–Ga": 3.35}, "neighbours": {"La1": "2 N at 2.53 Å (170° apart), 4 Ga (1 at 3.35, 2 at 3.58 and 1 at 3.77 Å) and 8 La (4 at 3.57 and 4 at 3.58 Å)", "La2": "2 N at 2.53 Å (173° apart), 4 Ga (2 at 3.45 and 2 at 3.69 Å) and 8 La (4 at 3.57 and 4 at 3.58 Å)", "Ga": "12 La at 3.35 to 3.77 Å [cuboctahedron]", "N": "6 La at 2.53 Å [NLa₆ octahedron]"}, "lowest_mixture_of_other_formulas": [{"formula": "La4N3", "space_group": "R-3m", "share_of_atoms": 0.467, "formation_energy_eV_per_atom": -1.388, "structure_is_from": "OQMD"}, {"formula": "La3Ga2", "space_group": "C2/c", "share_of_atoms": 0.444, "formation_energy_eV_per_atom": -0.59, "structure_is_by_analogy": true}, {"formula": "La3Ga", "space_group": "P2_1/c", "share_of_atoms": 0.089, "formation_energy_eV_per_atom": -0.387, "structure_is_from": "our own calculations"}], "energy_above_that_mixture_meV_per_atom": -37}, "structure": {"cell": {"a": 7.146, "b": 10.076, "c": 7.124}, "sites": [["La", "4e", 0, 0.25, 0.0313], ["La", "8g", 0.25, 0.516, 0.25], ["Ga", "4e", 0, 0.25, 0.5019], ["N", "4a", 0, 0, 0]], "relaxed_in": "r²SCAN+rVV10", "before_relaxation": {"source": "a guess, made by putting other elements into another crystal's structure, and relaxing or resizing it with learned potentials", "space_group": "Pnma", "cell": {"a": 7.182, "b": 10.213, "c": 6.992}, "sites": [["La", "4c", 0.0178, 0.25, 0.079], ["La", "8d", 0.2058, 0.0398, 0.6998], ["Ga", "4c", 0.454, 0.25, 0.984], ["N", "4a", 0, 0, 0]]}}, "notes_on_the_results": {"notes": ["The crystal's relaxation moved far from the starting structure.", "The crystal's relaxation began in space group Pnma with 20 atoms in the primitive cell, and ended within 0.03 Å of the higher symmetry of space group Imma.", "An estimate puts this formula's other structure higher. It rests on a stored DFT result in the DFT code's r²SCAN, shifted by a fit to the scale of the DFT code's r²SCAN+rVV10. Only the shift depends on a structure that a learned potential relaxed.", "No lower state came from starting with parallel spins."], "on_the_method": {"known_error": "On compounds with a large volume per atom in our tests, it missed measured formation enthalpies by 0.06 eV per atom and volumes by 1.7% on average. Its competing phases and elements may have used any of our builds. Put on one zero, their energies agreed within 0.13 meV per atom in nine of ten, but about one magnetic run in fifty ended in another state."}}, "run_times": {"relaxation_and_ground_state": ["The learned potential PET-MAD, first guess at the structure, which DFT may not use (20 atoms): 10 s on 4 vCPUs (AMD EPYC).", "r²SCAN+rVV10 single point, 3 runs: from 15 s (10 atoms, 5×5×5 k-mesh, light settings) to 70 s (20 atoms, 24 k-points, spin-polarised) on 4 vCPUs (Intel Xeon), summing to 1.9 min.", "r²SCAN+rVV10 single point, 6 runs: from 9 s (20 atoms, 72 k-points, light settings) to 26 s (20 atoms, 72 k-points, spin-polarised, light settings) on 16 vCPUs (Intel Xeon), summing to 93 s.", "r²SCAN+rVV10 relaxation, 5 runs: from 11 s (10 atoms, 144 k-points, 5 steps) to 3.5 min (20 atoms, 90 k-points, spin-polarised, 10 steps) on 16 vCPUs (Intel Xeon), summing to 8.5 min.", "r²SCAN+rVV10 single point with band energies (10 atoms, 192 k-points, bands at 153 k-points): 16 s on 16 vCPUs (Intel Xeon).", "Together these used 2.9 vCPU-hours."]}}